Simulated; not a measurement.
{"formula": "Rb3Y3PuO8", "space_group": "R-3m", "property": "magnetic ground state among collinear orders", "method": {"name": "r²SCAN", "program": "dft", "known_error": "On compounds of Ce, Yb and the actinides in our tests, it told rightly whether a magnet has a net moment or is an antiferromagnet in 29 of 41, and gave moments to 30 of 43 that have no magnetic order."}, "notes": ["The moments are spins alone, and a site's is that within a sphere whose radius is about 0.4 of its atom's shortest bond.", "The values with spin–orbit coupling rest on a further run, with no atom moved and the spins started along c. All the others leave it out. A small change in an actinide's spin doesn't show that the coupling matters little.", "A partly filled 5f shell has several states in r²SCAN, and a calculation can end in one that is up to 0.1 eV per atom above the lowest, with another gap and another ranking of the magnetic orders.", "The moments on plutonium are the spins alone, without the orbital moment, which opposes the spin and is usually as large or larger. The real moments on plutonium, and their order, may be quite different, or they may vanish.", "r²SCAN puts the filled 5f levels of plutonium too high and the empty ones too low, so the real gap may be much wider than r²SCAN's, as it was by 1.5 to 2 eV in our tests of three dioxides.", "With spin–orbit coupling a gap in r²SCAN is usually too narrow, so it needn't be nearer the real one than the gap without."], "caution": "Some of these results are doubtful; see the notes after them.", "structure": {"cell": {"a": 6.953, "c": 19.758}, "sites": [["Rb", "9d", 0.5, 0, 0.5], ["Y", "9e", 0.5, 0, 0], ["Pu", "3a", 0, 0, 0], ["O", "6c", 0, 0, 0.2765], ["O", "18h", 0.1623, 0.8377, 0.0555]], "relaxed_in": "r²SCAN", "starting_structure": "a calculated one from the Alexandria database"}, "values": {"magnetic_order": "ferromagnetic", "kind_of_order_is_decided_in_this_method": false, "net_moment_μB_per_formula_unit": 4.0, "magnetisation_T": 0.17, "site_moments_μB": {"Pu": 3.56}, "with_spin_orbit": {"sizes_of_spin_moments_μB": {"Pu": 3.38}, "net_spin_moment_μB_per_formula_unit": 3.85}, "without_it_on_the_same_k_points": {"sizes_of_spin_moments_μB": {"Pu": 3.56}, "net_spin_moment_μB_per_formula_unit": 4.0}, "list_of_orders_from_another_structure_or_filling": [{"order": "spins opposed in 2/3 of the Pu–Pu pairs at 6.96 Å and 1/3 at 7.71 Å", "energy_meV_per_magnetic_atom": -22}, {"order": "spins opposed in 2/3 of the Pu–Pu pairs at 6.96 Å and 2/3 at 7.71 Å", "energy_meV_per_magnetic_atom": -21}, {"order": "spins opposed in none of the Pu–Pu pairs at 6.96 Å and all at 7.71 Å", "energy_meV_per_magnetic_atom": 0.0}, {"order": "parallel spins", "energy_meV_per_magnetic_atom": 0}]}, "ground_state": {"method": "r²SCAN", "program": "dft", "energy_above_hull_meV_per_atom": 29}, "notes_on_the_results": {"notes": ["By their coarse meshes of k-points, the list's energies can be several meV off.", "The magnetic order is undecided, since the lowest states are too close to rank with confidence. One of them has opposed spins and no net moment, and the values are for another.", "This is the lowest state found from four collinear starts. The list's distances and energies, per Pu, are from rougher runs with fewer k-points, on the structure to which parallel spins first relaxed. With the two compared states relaxed and with the full k-points, the best other state lies 0.4 meV per Pu higher. The gap depends on the order: in r²SCAN and on the same k-points, another state, with opposed spins and no net moment, has a gap that is 0.11 eV wider.", "Parallel spins gain 28 meV per Pu by a distortion that changes the crystal's symmetry, to which an opposed order led, and the comparison allows for that. Much of that gain may come from another filling of the f orbitals, and not from the atoms' moves.", "The list is from before parallel spins gained 28 meV per Pu, so its differences hold much of that gain, and aren't couplings of the spins.", "A run with spin–orbit coupling can settle in several states, so it was started both afresh and from the saved density of a run without the coupling. The start from the density gives the values with the coupling, since it ended 60 meV per Pu atom below the fresh start, which had a gap of 1.29 eV. These starts can't rule out a still lower state. Each run that read the density was on the DFT code, and its time includes a repeat of the run that saved it."]}}